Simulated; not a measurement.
{"formula": "La12Ni6Au", "space_group": "Im-3", "property": "orbital make-up of the electronic states", "method": {"name": "r²SCAN, with Löwdin's projections of the states", "program": "our DFT code", "known_error": "In our tests on 61 crystals, our DFT code and VASP agreed within 0.05 eV on a centre and 1 point on a share nine times in ten, but another choice of orbitals often changes a share by 10 to 60% of itself, and typically moves a centre by 0.1 eV, or by 0.3 for an early metal's d and 0.7 for a metal's p."}, "notes": ["Our DFT code projects the states on free atoms' orbitals, made orthogonal by Löwdin's method, and our own script averages over energy, so counts and shares are approximate.", "A shell's centre is the mean energy of the middle 80% of its filled states, over all its element's atoms, and its marks are the means around their 10% and 90% points. Its count includes its share of the bonds, so a formally empty shell has one too.", "Energies are from the Fermi level, and states are counted down to −12 eV, or −17 for La 5d. A shell may have gaps between its marks, so its centre is a mean and needn't be a level. Weight in a distant band can pull a mark far out, and the centre too.", "Densities of states are of both spins, and are converged to about 5%, except beside narrow peaks and in dips. Those at the Fermi level are averaged over about 0.1 eV, so beside a steep edge they take in its tail.", "The rest of the states lies in shells that aren't named, such as most elements' outer s, or in no orbital, as between the atoms. Most metals' empty p shells aren't projected on, so their neighbours' counts and shares take in part of that weight.", "The d shell of La is wide enough to take in part of the neighbours' states, so its weight in the filled states and at the Fermi level can be too high.", "The f shell of La is empty in the free atom, so its count is mixed in from other states, and its weight in the filled states and at the Fermi level depends much on the projection.", "These states are calculated without spin–orbit coupling, which would split Au 5d."], "structure": {"cell": {"a": 10.099}, "sites": [["La", "24g", 0, 0.1823, 0.3067], ["Ni", "12e", 0.1278, 0, 0.5], ["Au", "2a", 0, 0, 0]], "relaxed_in": "r²SCAN", "starting_structure": "a calculated one from the Alexandria database"}, "values": {"filled_shells": {"La 5d": {"electrons_per_atom": 2.3, "centre_eV": -1.6, "lower_mark_eV": -3.4, "upper_mark_eV": -0.3}, "La 4f": {"electrons_per_atom": 0.2, "centre_eV": -1.46, "lower_mark_eV": -2.8, "upper_mark_eV": -0.2}, "Ni 3d": {"electrons_per_atom": 8.8, "centre_eV": -2.13, "lower_mark_eV": -2.7, "upper_mark_eV": -1.4}, "Au 5d": {"electrons_per_atom": 9.6, "centre_eV": -4.29, "lower_mark_eV": -4.3, "upper_mark_eV": -4.1}}, "states_at_the_fermi_level_per_eV_per_atom": 0.82, "mean_states_per_eV_per_atom_in_ranges_from_the_fermi_level": {"−1.5 to 0 eV": 0.87, "−0.3 to 0 eV": 0.71, "0 to 0.3 eV": 1.03, "0 to 1.5 eV": 1.29}, "shares_at_the_fermi_level_percent": {"La 5d": 67, "Ni 3d": 9, "La 4f": 7, "the rest": 17}, "states_at_the_fermi_level_per_eV_per_atom_of_its_element": {"La 5d": 0.88, "La 4f": 0.087, "Ni 3d": 0.23, "Au 5d": 0.076}}, "ground_state": {"method": "r²SCAN", "program": "our DFT code", "energy_above_hull_meV_per_atom": 4, "magnetic_order": "none"}, "notes_on_the_results": {"notes": ["Within 1.5 eV of the Fermi level the density of states, per eV and atom and averaged over about 0.1 eV, is highest (1.59) at +0.55 eV. Within 1.5 eV of the Fermi level it is lowest (0.66) at −0.10 eV."]}, "run_times": {"this_property": ["Our DFT code, r²SCAN single point with density of states (19 atoms, 5×5×5 k-mesh, 9×9×9 k-mesh for the density of states): 37 s on 16 vCPUs (AMD EPYC)."]}}